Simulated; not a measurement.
{"material": "amorphous Ti₀.₈Tm₀.₂O₁.₉ on 4H-SiC", "family": "amorphous insulators on GaN and silicon carbide", "design": {"channel": "4H-SiC", "host": "Ti", "guest": "Tm", "share": 0.2, "nitrogen": 0}, "what": "one cell of amorphous Ti₀.₈Tm₀.₂O₁.₉", "formula": "Ti32Tm8O76", "method": "Quenched from the melt with the learned potential PET-MAD, which also gave the vibrations, and relaxed with its cell in r²SCAN (our DFT code). The gap with vibrations is from one snapshot, so its difference from the gap at rest is noisy. A gap is at Γ. It passes over one filled level for every 20 anions, and up to as many empty ones that are spread over fewer than ten atoms. Our DFT code is version 0.2.0, and VASP is version 6.6.1, in our patched build r10. PET-MAD gives forces in two ways, as the gradient of its energy and by a quicker direct prediction, which needn't agree with it. This cell was quenched with the gradient, and the glasses in the method's own check against measurements with the direct forces. The optical permittivity is from r²SCAN in VASP.", "check_against_measurements": {"summary": "Barriers for holes were compared with 18 photoemission values from three groups, mostly of simple oxides on GaN. A change of insulator within one group's values was 0.63 eV off, against 1.03 eV for predicting no change, but among the metal oxides alone it was hardly better than predicting no change. Barriers for electrons failed the same check (1.6 eV off, no better than no change), and oxynitrides, the interface's own dipole and the other properties are unchecked.", "properties": {"barrier for holes": {"bar": "missed, with an error in a change of 0.63 eV, where 0.5 was allowed and predicting no change gives 1.03", "least_change_taken_as_resolved": "0.65 eV"}}, "failed": {"barrier for electrons": "an error in a change of 1.63 eV, against a bar of 0.50 and 1.60 for predicting no change"}}, "known_limit": "Against 12 measured cases on GaN and SiC, ten of this method's conduction edges were within about 0.8 eV, as often high as low. MgO's was about 3 eV too low, and that of an oxide of Al and Ti 1.5 eV too high. So a change in the barrier for electrons between insulators was no better than predicting none. Where our DFT code holds a lanthanide's 4f shell in the core, it uses pslibrary's PAW files with an added f projector. That projector was set by agreement with VASP, so a repeat in VASP isn't wholly independent.", "caveats": ["The learned potential treated Tm as Lu. DFT has Tm with its 4f shell in the core, so the edges leave out any 4f levels.", "By our own rule, a cell is partly crystallised if its cations' strongest Bragg peak is over half a perfect crystal's. Glassy ones have 0.15 to 0.4 of it, and some lie between.", "The hybrid's gaps of these glasses can miss those of real films by about 2 eV either way. Silica's is 9.9 eV against a measured 8.9 (Afanas'ev and Stesmans, 2000), and MgO's barriers on GaN are 2.3 eV for holes and 0.1 for electrons, against a measured 1.2 and 2.8 (Supardan and colleagues, 2019)."], "quench_ps": 13.8, "partly_crystallised": false, "density_g_cm3": 4.593, "optical_permittivity_zz": 4.746, "gap_ev": {"r2scan": 3.366, "hse06": 4.567, "dielectric_dependent_pbe0": 4.952, "dielectric_dependent_pbe0_with_vibrations": 4.524}, "cations": {"Ti": {"anions_around": 5.375, "median_bond_angstrom": 1.915}, "Tm": {"anions_around": 6.75, "median_bond_angstrom": 2.275}}, "largest_force_left_ev_angstrom": 0.048, "structure_from_learned_potential": {"lattice_angstrom": [[11.436, 0.0, 0.0], [0.0, 11.436, 0.0], [0.0, 0.0, 11.436]], "sites_fractional": [["O", 0.3123, 0.4546, 0.5399], ["O", 0.6176, 0.3069, 0.8633], ["O", 0.1158, 0.5979, 0.2358], ["O", 0.7162, 0.336, 0.4961], ["Ti", 0.2583, 0.8706, 0.4661], ["Ti", 0.7825, 0.998, 0.7761], ["Ti", 0.8231, 0.5211, 0.8264], ["Ti", 0.6743, 0.2383, 0.3797], ["O", 0.7266, 0.0452, 0.1408], ["O", 0.9168, 0.9596, 0.6842], ["O", 0.1886, 0.6262, 0.7096], ["Ti", 0.7879, 0.3568, 0.167], ["O", 0.1143, 0.2966, 0.316], ["O", 0.2588, 0.22, 0.0388], ["Ti", 0.3671, 0.1267, 0.9901], ["Tm", 0.2563, 0.9066, 0.1966], ["Ti", 0.4497, 0.3748, 0.53], ["O", 0.282, 0.9476, 0.7702], ["O", 0.5003, 0.3008, 0.6678], ["Ti", 0.5353, 0.8431, 0.3038], ["O", 0.4626, 0.4725, 0.1705], ["Ti", 0.8159, 0.9089, 0.1481], ["O", 0.7186, 0.4596, 0.6909], ["Ti", 0.0617, 0.4461, 0.255], ["O", 0.3199, 0.9748, 0.0221], ["O", 0.3566, 0.5026, 0.7961], ["Ti", 0.5802, 0.0852, 0.1785], ["O", 0.9294, 0.2658, 0.5925], ["O", 0.4867, 0.1773, 0.0867], ["O", 0.853, 0.5902, 0.5761], ["O", 0.3076, 0.5759, 0.0289], ["O", 0.0932, 0.6173, 0.9827], ["O", 0.0882, 0.8316, 0.8231], ["Ti", 0.3585, 0.1352, 0.3762], ["O", 0.3439, 0.7948, 0.593], ["O", 0.7933, 0.8522, 0.842], ["O", 0.4946, 0.0503, 0.6638], ["O", 0.9226, 0.9518, 0.0275], ["O", 0.8548, 0.3407, 0.7964], ["Ti", 0.6541, 0.7412, 0.926], ["Ti", 0.1797, 0.2209, 0.1833], ["Ti", 0.5527, 0.1617, 0.7578], ["O", 0.5185, 0.1218, 0.3339], ["Tm", 0.047, 0.2801, 0.7496], ["O", 0.4058, 0.1601, 0.8395], ["O", 0.6569, 0.0801, 0.8654], ["O", 0.0493, 0.6729, 0.4702], ["O", 0.6353, 0.2691, 0.2142], ["Ti", 0.6817, 0.5677, 0.5587], ["O", 0.2496, 0.0838, 0.2598], ["Ti", 0.7264, 0.6397, 0.2601], ["Ti", 0.785, 0.3071, 0.6406], ["Tm", 0.9678, 0.2336, 0.4128], ["O", 0.899, 0.4898, 0.9578], ["O", 0.9012, 0.6554, 0.7968], ["O", 0.0044, 0.0613, 0.4589], ["O", 0.5299, 0.5093, 0.5875], ["O", 0.5323, 0.6847, 0.016], ["Ti", 0.2433, 0.5881, 0.8778], ["Ti", 0.0476, 0.42, 0.9885], ["O", 0.8795, 0.1113, 0.8577], ["Tm", 0.9645, 0.7713, 0.9435], ["O", 0.1203, 0.0453, 0.9233], ["Ti", 0.4789, 0.3319, 0.2288], ["O", 0.2372, 0.2983, 0.7102], ["O", 0.7313, 0.0927, 0.4275], ["O", 0.8673, 0.8413, 0.474], ["O", 0.976, 0.4429, 0.3992], ["Tm", 0.841, 0.7732, 0.6561], ["O", 0.8801, 0.6772, 0.2862], ["O", 0.9391, 0.4151, 0.161], ["O", 0.6616, 0.7073, 0.6245], ["Ti", 0.2327, 0.451, 0.6765], ["Ti", 0.7271, 0.936, 0.4571], ["O", 0.1485, 0.3924, 0.1201], ["O", 0.1386, 0.8183, 0.0701], ["Ti", 0.7568, 0.23, 0.8878], ["O", 0.7675, 0.7743, 0.0644], ["O", 0.7183, 0.1751, 0.6897], ["O", 0.5655, 0.8162, 0.8284], ["O", 0.7217, 0.5035, 0.1781], ["Ti", 0.994, 0.5401, 0.5234], ["Ti", 0.0406, 0.003, 0.5955], ["Tm", 0.3038, 0.1232, 0.6675], ["Ti", 0.9765, 0.785, 0.3611], ["Ti", 0.184, 0.6645, 0.1098], ["Ti", 0.2132, 0.9091, 0.9056], ["O", 0.5268, 0.3526, 0.386], ["O", 0.5086, 0.9433, 0.1783], ["O", 0.3394, 0.2733, 0.2714], ["O", 0.6887, 0.588, 0.4003], ["Ti", 0.4421, 0.6283, 0.1258], ["O", 0.3265, 0.7288, 0.1771], ["O", 0.1453, 0.8455, 0.3485], ["Ti", 0.2197, 0.7805, 0.7068], ["O", 0.2816, 0.0265, 0.4922], ["O", 0.8211, 0.2707, 0.3043], ["O", 0.1129, 0.1161, 0.6771], ["O", 0.376, 0.8686, 0.3512], ["O", 0.0731, 0.4449, 0.6311], ["Ti", 0.9952, 0.0983, 0.9915], ["O", 0.7904, 0.2659, 0.0359], ["O", 0.5538, 0.695, 0.2462], ["O", 0.5729, 0.8812, 0.4629], ["O", 0.9352, 0.8963, 0.2504], ["Tm", 0.5255, 0.8592, 0.651], ["O", 0.1365, 0.4459, 0.8552], ["O", 0.7055, 0.8666, 0.2965], ["Tm", 0.5428, 0.4587, 0.7778], ["O", 0.678, 0.5873, 0.8692], ["O", 0.285, 0.7471, 0.8657], ["O", 0.3615, 0.2271, 0.5035], ["O", 0.0235, 0.2695, 0.9434], ["O", 0.71, 0.9327, 0.6313], ["O", 0.0487, 0.1426, 0.1402], ["O", 0.1315, 0.8645, 0.588]]}, "structure_after_r2scan": {"lattice_angstrom": [[11.605, 0.065, -0.033], [0.065, 11.005, 0.224], [-0.033, 0.224, 11.608]], "sites_fractional": [["O", 0.3184, 0.4694, 0.53], ["O", 0.6178, 0.3081, 0.8605], ["O", 0.1192, 0.5911, 0.2372], ["O", 0.7231, 0.3665, 0.4979], ["Ti", 0.2486, 0.8704, 0.4672], ["Ti", 0.7745, 0.9892, 0.7843], ["Ti", 0.8207, 0.5195, 0.8249], ["Ti", 0.6817, 0.2585, 0.3869], ["O", 0.7162, 0.0288, 0.107], ["O", 0.9091, 0.9502, 0.6926], ["O", 0.1912, 0.6238, 0.7169], ["Ti", 0.7924, 0.3541, 0.1663], ["O", 0.1128, 0.2804, 0.3142], ["O", 0.2671, 0.2165, 0.038], ["Ti", 0.3816, 0.1287, 0.9938], ["Tm", 0.2737, 0.8995, 0.1944], ["Ti", 0.4519, 0.3785, 0.5202], ["O", 0.2851, 0.9467, 0.7723], ["O", 0.5025, 0.3048, 0.6621], ["Ti", 0.5232, 0.8371, 0.3152], ["O", 0.4865, 0.4527, 0.1509], ["Ti", 0.8215, 0.9036, 0.1508], ["O", 0.7176, 0.4628, 0.6919], ["Ti", 0.0625, 0.4372, 0.2532], ["O", 0.3268, 0.9729, 0.0174], ["O", 0.3601, 0.497, 0.7913], ["Ti", 0.5928, 0.0606, 0.1935], ["O", 0.9323, 0.2697, 0.5951], ["O", 0.4913, 0.1715, 0.1029], ["O", 0.8528, 0.5816, 0.5699], ["O", 0.3116, 0.5603, 0.0302], ["O", 0.0958, 0.6071, 0.9862], ["O", 0.0937, 0.8313, 0.8235], ["Ti", 0.3576, 0.1405, 0.3768], ["O", 0.3411, 0.7935, 0.5984], ["O", 0.7908, 0.8385, 0.855], ["O", 0.4919, 0.0508, 0.6639], ["O", 0.9291, 0.9249, 0.0377], ["O", 0.8558, 0.339, 0.7972], ["Ti", 0.6504, 0.7429, 0.9318], ["Ti", 0.1835, 0.2128, 0.1791], ["Ti", 0.5519, 0.1617, 0.7561], ["O", 0.5077, 0.1183, 0.3385], ["Tm", 0.0532, 0.2893, 0.7474], ["O", 0.4119, 0.1623, 0.8407], ["O", 0.6528, 0.0738, 0.8648], ["O", 0.0221, 0.6966, 0.4608], ["O", 0.6478, 0.251, 0.2225], ["Ti", 0.6857, 0.5639, 0.5413], ["O", 0.2576, 0.0787, 0.2592], ["Ti", 0.7265, 0.6555, 0.2372], ["Ti", 0.7886, 0.3119, 0.6422], ["Tm", 0.9698, 0.226, 0.4204], ["O", 0.8998, 0.4954, 0.9567], ["O", 0.9062, 0.6494, 0.7837], ["O", 0.0032, 0.0426, 0.4736], ["O", 0.5344, 0.5143, 0.5714], ["O", 0.524, 0.6789, 0.0106], ["Ti", 0.2483, 0.5705, 0.8792], ["Ti", 0.0445, 0.418, 0.9904], ["O", 0.8702, 0.0964, 0.8709], ["Tm", 0.9714, 0.7566, 0.9313], ["O", 0.1181, 0.0374, 0.9241], ["Ti", 0.4861, 0.3086, 0.2212], ["O", 0.2388, 0.3037, 0.7038], ["O", 0.7274, 0.1149, 0.454], ["O", 0.8401, 0.8536, 0.4696], ["O", 0.9812, 0.4432, 0.3939], ["Tm", 0.8323, 0.7684, 0.6467], ["O", 0.8713, 0.7471, 0.2547], ["O", 0.9418, 0.4102, 0.156], ["O", 0.6608, 0.6981, 0.624], ["Ti", 0.2392, 0.4619, 0.6622], ["Ti", 0.7086, 0.9487, 0.467], ["O", 0.1469, 0.3855, 0.1181], ["O", 0.157, 0.8132, 0.0678], ["Ti", 0.7541, 0.226, 0.8909], ["O", 0.7336, 0.7675, 0.085], ["O", 0.72, 0.1768, 0.6941], ["O", 0.5643, 0.822, 0.8306], ["O", 0.7297, 0.5068, 0.1778], ["Ti", 0.9918, 0.5481, 0.5115], ["Ti", 0.0384, 0.9963, 0.6167], ["Tm", 0.3065, 0.1255, 0.667], ["Ti", 0.9669, 0.8379, 0.3579], ["Ti", 0.1919, 0.6517, 0.11], ["Ti", 0.2205, 0.9025, 0.911], ["O", 0.5325, 0.3525, 0.3803], ["O", 0.4818, 0.9385, 0.1881], ["O", 0.3402, 0.2805, 0.27], ["O", 0.7088, 0.6191, 0.3892], ["Ti", 0.4466, 0.6147, 0.1235], ["O", 0.3297, 0.7086, 0.184], ["O", 0.1377, 0.8632, 0.345], ["Ti", 0.2264, 0.7835, 0.7135], ["O", 0.2819, 0.026, 0.4922], ["O", 0.8276, 0.281, 0.3124], ["O", 0.1146, 0.117, 0.6816], ["O", 0.3677, 0.8452, 0.3608], ["O", 0.0809, 0.4566, 0.6209], ["Ti", 0.9977, 0.0917, 0.9919], ["O", 0.7879, 0.2678, 0.0351], ["O", 0.5578, 0.6949, 0.2409], ["O", 0.5656, 0.8685, 0.4709], ["O", 0.9127, 0.9654, 0.2681], ["Tm", 0.5211, 0.8526, 0.6534], ["O", 0.1371, 0.4384, 0.8588], ["O", 0.6706, 0.9274, 0.2992], ["Tm", 0.5463, 0.465, 0.7672], ["O", 0.6816, 0.5898, 0.8704], ["O", 0.2872, 0.7393, 0.8705], ["O", 0.362, 0.2325, 0.5042], ["O", 0.0192, 0.2628, 0.9403], ["O", 0.7017, 0.9315, 0.6376], ["O", 0.0581, 0.13, 0.1343], ["O", 0.1311, 0.8593, 0.5927]]}, "run_times": ["r²SCAN and HSE06 on the channel's crystal in our DFT code (8 atoms): 8 s on 16 vCPUs (Intel Xeon).", "melt and quench of the insulator on the channel with PET-MAD, 10 runs (267 atoms): 1,187 to 3,326 s each on 16 vCPUs (AMD EPYC, Intel Xeon).", "r²SCAN relaxation of the stack in our DFT code, 10 runs (363 atoms): 190 to 526 s each on 16 vCPUs (AMD EPYC, Intel Xeon).", "melt, quench and vibrations of the glass with PET-MAD, on its energy's gradient, 6 runs (116 atoms): 3,119 to 3,314 s each on 4 vCPUs (AMD EPYC).", "r²SCAN relaxation of the glass in our DFT code, 6 runs (116 atoms): 246 to 430 s each on 16 vCPUs (AMD EPYC).", "levels of the glass in our DFT code, once with HSE06 and twice with dielectric-dependent PBE0, 6 runs (116 atoms): 364 to 676 s each on 16 vCPUs (AMD EPYC, Intel Xeon)."]}